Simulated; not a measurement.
{"material": "amorphous SiO₂/largely crystalline HfO₂ with an oxide layer of Ta, at 10.9×10¹⁴ cations/cm²", "family": "thinner and thicker dipole layers between amorphous silica and largely crystalline hafnia", "design": {"dopant": "Ta", "codopant": null, "share": 50, "cations": 12}, "added_cations_1e14_per_cm2": {"Ta": 10.88}, "method": "Learned potentials made this structure. NEP89 quenched the two films, and PET-MAD relaxed them, and then, with every mass set to 25 u, melted the middle of the stack at 5000 K, held it at 3200 K for 4.5 ps, cooled it to 1400 K in 9 ps and then to 100 K, and relaxed it. r²SCAN at 500 eV (PAW, Γ point, dipole correction) then relaxed it for up to 12 steps, towards 0.12 eV/Å. Atoms tagged 0 stayed where the potentials put them, and those tagged 2 moved as one body. The undoped stacks' and crystalline oxides' values were calculated beforehand in the DFT code, with the same PAW files. A threshold shift is the vacuum step of a blank, which is the same stack with a layer of HfO₂, less this stack's. The blank's layer has as many cations as this one. What HSE06 adds to the blank is taken from a blank with eight. No cell was tested for whether bonds still join the silica to the hafnia.", "check_against_measurements": "At this dose the method failed its check. With La, Al and Y, mean shifts from the blank were 0.37 V off, where predicting no shift gives 0.29, though the three came out in the measured order. From the stack with no layer, which wasn't the check's zero, they were 0.20 V off. The measured values were interpolated or scaled from other doses, and the other elements and quantities are unchecked at this one. Measured with Ta alone, in other stacks: about +0.1 V from a cap of unknown dose (Sato et al., VLSI Symposium 2008).", "limits": "There is no silicon channel, gate metal or fixed charge, and the layer was put at the interface by hand. The potentials have no explicit long-range electrostatics. PET-MAD's energies favour large dipoles more than r²SCAN's do, so it probably exaggerates differences between layers. The slab's free faces can set its gap. The melt's height is fixed by an assumed volume for each oxide, which the added thickness mostly repeats.", "note": "This is one small glass. Its step scatters from glass to glass by 0.6 to 1.2 V, depending on the layer, so only the mean of many is a prediction. A state's shares are as the DFT code divides it among the atoms, and another division would give other shares.", "zero_of_the_shifts": "The blank only adds HfO₂ to HfO₂, which should shift nothing, yet its vacuum step lies 0.41 ± 0.05 V from that of the stack with no layer, for an unknown cause. So the zero of these shifts is unsure by about that much, and those from the blank were mostly more negative than the measured ones. This layer's mean shift is negative from the blank and positive from the stack with no layer, so the calculation doesn't show which way it moves a threshold.", "threshold_shift_of_all_cells_V": {"mean": -0.365, "standard_error": 0.061, "cells": 128, "mean_from_the_stack_with_no_layer": 0.045}, "r2SCAN": {"vacuum_step_hafnia_less_silica_eV": -1.559, "slab_gap_eV": 3.587, "highest_filled_state_shares": {"O": 0.95, "Si": 0.0, "Hf": 0.04, "Ta": 0.0}, "lowest_empty_state_shares": {"O": 0.33, "Si": 0.0, "Hf": 0.03, "Ta": 0.65}, "threshold_shift_V": -0.314, "largest_force_left_eV_per_angstrom": 0.111, "dopants": {"Ta": {"effective_coordination_number": 5.11, "oxygen_bond_angstrom": 1.94, "share_of_its_oxygens_on_Si": 0.12, "share_of_its_oxygens_on_Hf": 0.49}}, "Si_O_Si_bridges": 46, "oxygens_on_one_Si": 5, "O_O_bonds": 0}, "structure_from_the_learned_potentials": {"cell_angstrom": [10.5, 10.5, 31.0], "elements": "O O O O Si O O Si O Si O Si O O O O O Si Si O O Si Si Si O Si O O O Si O O O Si Si O O O Si O Si O O Si O Si O O Si O O O O O Si O O O O O O Si O Si Si O O O Si O O Si O O Hf O O O O O Hf O Hf Hf O O O Hf Hf O Hf Hf O O Hf Hf O O O O O O O O O Hf O O Hf Hf O O O O O O O Hf O O O Hf Hf Hf O Hf Hf O O O Hf O O O Hf O O O Hf O Hf O Hf O O O Ta O Ta O O O O O O Ta O O O O O O O Ta Ta Ta O O O Ta Ta O O O O Ta O O Ta O Ta O O O O Ta", "tags": "111010101100111010101010011111110101000001110000000000011001110011110001112212122212112122222111111122121221212212112121112111222212211221112122111111111111111111111111111111111111111111", "positions_angstrom": [[2.494, 5.24, 11.338], [7.734, 8.368, 9.597], [9.872, 2.331, 11.996], [5.884, 2.443, 5.477], [0.833, 1.692, 11.635], [0.564, 1.267, 5.392], [7.317, 1.707, 12.004], [8.22, 1.629, 8.277], [8.681, 6.029, 9.506], [3.984, 5.11, 10.565], [4.979, 0.571, 7.243], [3.121, 4.092, 7.66], [4.92, 5.409, 12.185], [0.42, 9.364, 9.505], [9.394, 8.626, 11.645], [8.508, 2.124, 5.238], [8.973, 0.284, 10.552], [9.2, 8.319, 5.854], [1.481, 8.266, 8.985], [8.0, 7.351, 5.248], [5.728, 1.172, 9.642], [5.835, 0.018, 8.496], [7.805, 8.486, 11.221], [1.862, 1.843, 8.754], [3.276, 1.653, 5.608], [4.333, 7.804, 9.05], [8.412, 2.464, 9.668], [3.324, 4.889, 9.027], [10.257, 5.76, 11.644], [1.273, 6.292, 11.275], [7.888, 4.569, 11.893], [1.094, 6.898, 9.776], [7.012, 6.582, 7.525], [8.7, 5.791, 11.13], [3.934, 6.487, 6.147], [2.98, 8.604, 9.479], [9.583, 1.3, 7.474], [5.411, 6.386, 5.453], [4.66, 1.943, 6.427], [0.157, 7.94, 5.205], [6.974, 6.236, 5.924], [0.751, 0.061, 11.813], [3.204, 1.628, 9.671], [8.635, 1.788, 11.099], [1.915, 0.639, 7.663], [9.534, 1.0, 5.87], [1.792, 3.168, 7.792], [2.84, 7.321, 5.288], [8.152, 7.243, 8.486], [7.395, 0.229, 8.089], [2.162, 9.77, 5.402], [4.149, 7.168, 7.589], [7.429, 4.682, 5.606], [3.195, 5.057, 6.372], [1.643, 8.293, 5.785], [6.219, 0.573, 14.001], [4.662, 6.636, 10.127], [9.048, 9.944, 5.603], [7.467, 2.858, 7.519], [7.627, 6.94, 11.754], [4.689, 3.554, 10.666], [6.235, 0.568, 12.384], [4.41, 3.12, 7.516], [1.981, 0.748, 6.017], [4.563, 1.954, 10.468], [0.826, 1.957, 10.002], [5.399, 9.037, 8.922], [1.96, 2.091, 12.718], [7.337, 3.072, 5.911], [9.196, 7.953, 7.457], [1.437, 8.235, 7.382], [10.203, 9.791, 10.869], [7.26, 10.248, 17.806], [0.147, 0.553, 21.797], [2.164, 0.478, 25.367], [0.412, 6.876, 25.791], [3.939, 5.597, 21.985], [2.168, 9.724, 23.783], [7.973, 7.546, 17.988], [5.665, 9.732, 23.779], [9.163, 0.479, 25.365], [5.665, 7.205, 23.98], [8.986, 9.758, 21.667], [5.664, 0.482, 25.364], [0.226, 5.899, 21.496], [9.069, 0.179, 19.689], [5.664, 1.955, 23.974], [7.512, 1.629, 19.611], [7.415, 8.318, 24.263], [7.415, 4.436, 25.736], [5.664, 5.731, 25.368], [0.416, 3.064, 24.265], [3.916, 4.435, 25.74], [0.45, 3.349, 22.11], [6.87, 5.943, 18.685], [5.109, 9.788, 18.186], [5.449, 8.62, 19.842], [5.903, 1.868, 16.627], [3.363, 8.565, 17.799], [8.832, 2.257, 18.125], [0.414, 4.434, 25.736], [9.165, 7.2, 23.97], [0.424, 8.497, 18.368], [7.418, 6.878, 25.79], [7.348, 8.585, 22.183], [7.415, 3.068, 24.262], [2.164, 7.197, 23.977], [9.188, 8.297, 20.189], [3.913, 8.316, 24.267], [9.197, 4.514, 21.467], [7.415, 9.686, 25.738], [0.413, 9.684, 25.734], [5.983, 5.942, 20.625], [2.164, 1.947, 23.975], [7.371, 0.563, 21.502], [4.093, 0.505, 21.722], [3.912, 6.877, 25.795], [4.059, 1.945, 20.25], [9.166, 1.95, 23.975], [0.773, 3.2, 17.135], [4.078, 3.117, 22.122], [2.007, 4.689, 21.502], [3.914, 3.068, 24.265], [4.189, 7.06, 20.6], [3.593, 2.421, 15.094], [2.106, 10.292, 21.782], [2.164, 5.728, 25.368], [5.664, 4.483, 23.781], [3.914, 1.627, 25.791], [3.916, 9.686, 25.74], [0.17, 1.909, 20.291], [7.413, 1.629, 25.789], [9.162, 9.728, 23.78], [2.082, 0.092, 16.273], [5.734, 9.792, 21.594], [9.165, 4.477, 23.779], [0.414, 1.625, 25.794], [4.016, 8.455, 22.093], [0.651, 7.638, 20.385], [2.297, 6.449, 20.279], [9.164, 5.73, 25.362], [2.126, 1.576, 20.757], [0.415, 8.314, 24.262], [2.167, 4.476, 23.784], [5.992, 3.849, 14.416], [6.762, 9.571, 11.859], [2.242, 1.353, 14.52], [5.586, 7.346, 16.706], [6.932, 0.514, 15.758], [0.475, 8.606, 22.129], [0.829, 1.04, 18.517], [6.764, 6.531, 14.286], [4.77, 1.105, 11.893], [3.656, 3.295, 17.548], [2.025, 9.229, 20.113], [3.63, 6.694, 17.034], [4.546, 6.257, 18.642], [8.843, 2.659, 20.726], [4.132, 5.309, 15.863], [4.748, 8.231, 13.666], [5.279, 9.772, 16.11], [2.02, 5.796, 17.619], [5.9, 3.101, 20.246], [6.437, 5.1, 13.098], [5.553, 4.375, 21.7], [2.012, 4.031, 18.232], [5.67, 0.675, 19.641], [3.48, 0.481, 18.62], [3.143, 3.85, 19.919], [1.883, 9.974, 17.983], [10.05, 1.63, 16.822], [9.82, 10.212, 16.987], [2.633, 7.566, 15.383], [7.622, 9.15, 15.229], [1.752, 7.442, 12.406], [5.065, 3.593, 16.218], [8.495, 1.523, 15.633], [6.321, 4.511, 17.356], [2.88, 8.252, 13.717], [8.336, 5.235, 19.774], [8.964, 9.106, 18.354], [7.343, 4.005, 22.239], [0.54, 1.792, 15.079], [2.587, 10.047, 13.784], [0.73, 3.894, 19.717], [6.085, 8.14, 15.109]]}, "structure_after_r2SCAN": {"cell_angstrom": [10.5, 10.5, 31.0], "elements": "O O O O Si O O Si O Si O Si O O O O O Si Si O O Si Si Si O Si O O O Si O O O Si Si O O O Si O Si O O Si O Si O O Si O O O O O Si O O O O O O Si O Si Si O O O Si O O Si O O Hf O O O O O Hf O Hf Hf O O O Hf Hf O Hf Hf O O Hf Hf O O O O O O O O O Hf O O Hf Hf O O O O O O O Hf O O O Hf Hf Hf O Hf Hf O O O Hf O O O Hf O O O Hf O Hf O Hf O O O Ta O Ta O O O O O O Ta O O O O O O O Ta Ta Ta O O O Ta Ta O O O O Ta O O Ta O Ta O O O O Ta", "tags": "111010101100111010101010011111110101000001110000000000011001110011110001112212122212112122222111111122121221212212112121112111222212211221112122111111111111111111111111111111111111111111", "positions_angstrom": [[2.436, 5.161, 11.281], [7.717, 8.361, 9.581], [9.835, 2.33, 11.964], [5.884, 2.443, 5.477], [0.78, 1.681, 11.577], [0.564, 1.267, 5.392], [7.273, 1.662, 11.988], [8.22, 1.629, 8.277], [8.659, 6.009, 9.474], [3.967, 5.101, 10.557], [4.979, 0.571, 7.243], [3.121, 4.092, 7.66], [4.82, 5.366, 12.17], [0.38, 9.273, 9.545], [9.325, 8.624, 11.674], [8.508, 2.124, 5.238], [8.948, 0.276, 10.53], [9.2, 8.319, 5.854], [1.449, 8.21, 8.976], [8.0, 7.351, 5.248], [5.733, 1.19, 9.62], [5.835, 0.018, 8.496], [7.759, 8.443, 11.203], [1.862, 1.843, 8.754], [3.276, 1.653, 5.608], [4.309, 7.802, 9.052], [8.388, 2.465, 9.666], [3.338, 4.892, 9.016], [10.209, 5.688, 11.574], [1.21, 6.2, 11.144], [7.823, 4.49, 11.789], [1.056, 6.775, 9.632], [7.012, 6.582, 7.525], [8.644, 5.736, 11.086], [3.934, 6.487, 6.147], [2.937, 8.554, 9.51], [9.583, 1.3, 7.474], [5.411, 6.386, 5.453], [4.66, 1.943, 6.427], [0.157, 7.94, 5.205], [6.974, 6.236, 5.924], [0.687, 0.056, 11.81], [3.191, 1.65, 9.66], [8.594, 1.774, 11.088], [1.915, 0.639, 7.663], [9.534, 1.0, 5.87], [1.792, 3.168, 7.792], [2.84, 7.321, 5.288], [8.152, 7.243, 8.486], [7.395, 0.229, 8.089], [2.162, 9.77, 5.402], [4.149, 7.168, 7.589], [7.429, 4.682, 5.606], [3.195, 5.057, 6.372], [1.643, 8.293, 5.785], [6.049, 0.467, 13.889], [4.643, 6.639, 10.136], [9.048, 9.944, 5.603], [7.467, 2.858, 7.519], [7.597, 6.894, 11.717], [4.725, 3.556, 10.634], [6.165, 0.522, 12.29], [4.41, 3.12, 7.516], [1.981, 0.748, 6.017], [4.555, 1.965, 10.429], [0.785, 1.923, 9.956], [5.36, 9.052, 8.94], [1.971, 2.08, 12.579], [7.337, 3.072, 5.911], [9.196, 7.953, 7.457], [1.437, 8.235, 7.382], [10.149, 9.76, 10.877], [7.041, 10.046, 17.546], [-0.141, 0.41, 21.409], [1.859, 0.32, 24.985], [0.107, 6.719, 25.409], [3.636, 5.415, 21.632], [1.863, 9.567, 23.401], [7.779, 7.354, 17.612], [5.36, 9.574, 23.398], [8.858, 0.322, 24.983], [5.36, 7.048, 23.598], [8.709, 9.601, 21.292], [5.359, 0.324, 24.982], [-0.073, 5.725, 21.134], [8.82, 0.002, 19.336], [5.359, 1.798, 23.592], [7.233, 1.444, 19.221], [7.11, 8.161, 23.881], [7.11, 4.279, 25.354], [5.359, 5.574, 24.986], [0.111, 2.907, 23.883], [3.611, 4.278, 25.358], [0.143, 3.185, 21.722], [6.592, 5.823, 18.376], [4.854, 9.579, 17.865], [5.207, 8.403, 19.498], [5.804, 1.649, 16.539], [3.138, 8.334, 17.51], [8.707, 2.048, 17.795], [0.11, 4.277, 25.354], [8.86, 7.042, 23.588], [0.174, 8.279, 18.007], [7.113, 6.721, 25.408], [7.059, 8.435, 21.804], [7.11, 2.911, 23.88], [1.86, 7.04, 23.595], [8.91, 8.115, 19.838], [3.608, 8.159, 23.885], [8.887, 4.331, 21.115], [7.11, 9.529, 25.356], [0.108, 9.526, 25.352], [5.702, 5.778, 20.319], [1.86, 1.79, 23.594], [7.1, 0.407, 21.112], [3.793, 0.342, 21.325], [3.607, 6.72, 25.413], [3.767, 1.776, 19.84], [8.861, 1.793, 23.594], [0.672, 2.939, 16.782], [3.783, 2.935, 21.755], [1.706, 4.524, 21.156], [3.609, 2.91, 23.883], [3.894, 6.875, 20.266], [3.497, 2.186, 14.963], [1.811, 10.147, 21.405], [1.859, 5.57, 24.987], [5.359, 4.326, 23.4], [3.609, 1.47, 25.409], [3.611, 9.528, 25.358], [-0.123, 1.74, 19.862], [7.108, 1.471, 25.407], [8.857, 9.57, 23.398], [1.876, -0.175, 15.94], [5.45, 9.638, 21.217], [8.86, 4.32, 23.397], [0.109, 1.468, 25.412], [3.725, 8.296, 21.723], [0.358, 7.442, 20.042], [2.007, 6.272, 19.915], [8.859, 5.573, 24.981], [1.834, 1.42, 20.345], [0.11, 8.156, 23.88], [1.862, 4.319, 23.402], [5.877, 3.594, 14.261], [6.694, 9.535, 11.775], [2.156, 1.153, 14.301], [5.396, 7.14, 16.509], [6.849, 0.342, 15.58], [0.187, 8.445, 21.758], [0.583, 0.773, 18.145], [6.697, 6.281, 14.222], [4.712, 1.084, 11.82], [3.513, 3.04, 17.396], [1.746, 9.041, 19.761], [3.426, 6.473, 16.704], [4.262, 6.008, 18.344], [8.552, 2.506, 20.319], [3.962, 5.039, 15.611], [4.772, 8.042, 13.396], [5.119, 9.554, 15.823], [1.783, 5.608, 17.225], [5.615, 2.918, 19.863], [6.345, 4.899, 13.011], [5.253, 4.181, 21.324], [1.814, 3.861, 17.904], [5.399, 0.472, 19.303], [3.219, 0.256, 18.278], [2.869, 3.71, 19.619], [1.653, 9.715, 17.66], [9.895, 1.414, 16.458], [9.545, 10.012, 16.599], [2.594, 7.415, 15.061], [7.501, 8.987, 14.999], [1.687, 7.428, 12.162], [4.906, 3.345, 16.03], [8.32, 1.436, 15.278], [6.139, 4.32, 17.121], [2.902, 8.14, 13.423], [8.057, 5.121, 19.451], [8.737, 8.909, 18.01], [7.039, 3.777, 21.864], [0.386, 1.525, 14.722], [2.684, 9.945, 13.502], [0.474, 3.722, 19.314], [5.982, 7.949, 14.919]]}, "run_times": ["melt and quench of 2 cells with the learned potential PET-MAD, 64 runs (186 atoms): 2,757 to 5,511 s each on 4 vCPUs (AMD EPYC, Intel Xeon).", "r²SCAN relaxation, 128 runs (186 atoms): 140 to 1,916 s each on 16 vCPUs (AMD EPYC, Intel Xeon).", "HSE06 single point, 4 runs (186 atoms): 699 to 1,373 s each on 16 vCPUs (AMD EPYC, Intel Xeon)."]}